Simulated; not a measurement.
{"formula": "Cs3Rb3NiF8", "space_group": "R-3m", "property": "Bader charges", "method": {"name": "r²SCAN+U (U = 2.4 eV on Ni), with Bader's analysis of the density", "program": "our DFT code", "known_error": "In our tests on over 100 crystals, our DFT code's and VASP's mean charges of an element differed by 0.01 e in the median, and by about 0.3 e at most, in perchlorates, where our DFT code's match a calculation with all the electrons."}, "notes": ["A Bader charge is not an oxidation state: in a salt it's usually smaller, and in an alloy it also counts how the atoms share the space.", "Our own script averages the atoms' charges, and gives any maximum of the density on a bond between two like atoms of a non-metal or metalloid to those atoms.", "The remaining notes are on the crystal's structure and ground state.", "In our tests on five chlorides and bromides, the gap in r²SCAN with a U was up to 1.5 eV too narrow. We have tested no fluoride, whose gap may be several eV too narrow.", "r²SCAN+U can choose the wrong magnetic order, or give one to a crystal that really has none."], "caution": "The crystal's structure or ground state is in some doubt; see the notes after the results.", "structure": {"cell": {"a": 7.861, "c": 19.955}, "sites": [["Cs", "9d", 0.5, 0, 0.5], ["Rb", "9e", 0.5, 0, 0], ["Ni", "3a", 0, 0, 0], ["F", "6c", 0, 0, 0.2568], ["F", "18h", 0.1254, 0.8746, 0.0589]], "relaxed_in": "r²SCAN+U (U = 2.4 eV on Ni)", "starting_structure": "a calculated one from the Alexandria database"}, "values": {"mean_charges_e": {"Cs": 0.9, "Rb": 0.89, "Ni": 1.48, "F": -0.86}, "mean_basin_volumes_Å3": {"Cs": 34.1, "Rb": 25.9, "Ni": 9.4, "F": 16.5}}, "ground_state": {"method": "r²SCAN+U", "program": "our DFT code", "energy_above_hull_meV_per_atom": 59, "magnetic_order": "ferromagnetic", "kind_of_order_is_decided_in_this_method": false}, "notes_on_the_results": {"notes": ["The basins leave out 10% of the cell, where the density is under 0.001 electrons per bohr³.", "The remaining notes are on the crystal's structure and ground state.", "The magnetic order is undecided, since the lowest states are too close to rank with confidence. The spins lie 7.9 Å or more apart and hardly couple, so they would be paramagnetic at all but the lowest temperatures."]}, "run_times": {"this_property": ["Our DFT code, r²SCAN+U single point with Bader charges (15 atoms, 128 k-points, spin-polarised): 31 s on 16 vCPUs (Intel Xeon)."]}}